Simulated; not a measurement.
{"formula": "Fe3N", "space_group": "C222_1", "property": "plasma frequency and Fermi velocity", "method": {"name": "r²SCAN", "program": "The DFT code and BoltzTraP2 26.3.1", "known_error": "In our tests on 28 metals, its plasma frequencies missed the measured ones by 13% in the median and were mostly too high, most of all in the magnets Fe and FeSn, at 1.7 and 2.6 times the measured."}, "notes": ["BoltzTraP2 interpolated the bands from 210 irreducible k-points. The sums over the Fermi surface are at 300 K, without spin–orbit coupling. The plasma frequency is Drude's, unscreened. All electrons are taken to have one mean free path λ, which isn't calculated. Correlations that make electrons heavier are left out.", "These are the figures of the magnetic order that is given, and can change much with that order.", "The remaining notes are on the crystal's structure and ground state.", "r²SCAN can give a metal moments that are too large, or that the real one lacks, and can choose the wrong order."], "caution": "The crystal's structure or ground state is in some doubt; see the notes after the results.", "structure": {"cell": {"a": 4.787, "b": 8.03, "c": 4.36}, "sites": [["Fe", "4a", 0.159, 0, 0], ["Fe", "8c", 0.1556, 0.3469, 0.0134], ["N", "4b", 0, 0.8215, 0.25]], "relaxed_in": "r²SCAN", "starting_structure": "a measured one from the Crystallography Open Database"}, "values": {"plasma_frequency_eV": 2.4, "rms_fermi_velocity_1e5_m_per_s": 2.27, "resistivity_times_mean_free_path_1e-16_ohm_m2": 20.8, "lowest_plasma_frequency_eV": 2.22, "highest_plasma_frequency_eV": 2.61, "resistivity_times_mean_free_path_along_best_axis_1e-16_ohm_m2": 17.7, "resistivity_times_mean_free_path_along_worst_axis_1e-16_ohm_m2": 24.3}, "ground_state": {"method": "r²SCAN", "program": "dft", "energy_above_hull_meV_per_atom": 76, "magnetic_order": "antiferromagnetic"}, "notes_on_the_results": {"notes": ["The plasma frequency is 2.61 eV along b, 2.34 along a and 2.22 along c, with a root mean square of 2.40.", "The resistivity times λ is 17.7 × 10⁻¹⁶ Ω m² along b, 21.3 along a and 24.3 along c, with a harmonic mean of 20.8.", "The remaining notes are on the crystal's structure and ground state.", "The crystal's relaxation began in space group P6_322 with 8 atoms in the primitive cell, and didn't keep that symmetry.", "Against the structure on which the magnetic orders were first compared, the lowest one's relaxation strains the crystal by up to 2.3% and shifts atoms by up to 0.10 Å."]}, "run_times": {"this_property": ["r²SCAN single point with band energies, 3 runs (16 atoms, 540 k-points, spin-polarised): from 75 s (bands at 90 k-points) to 3.5 min (bands at 320 k-points) on 16 vCPUs, summing to 7.1 min.", "BoltzTraP2, band interpolation and Boltzmann transport, 2 runs (16 atoms, 16 bands): 6 s (90 irreducible k-points) and 8 s (210 irreducible k-points) on 4 vCPUs (AMD EPYC).", "Together these used 1.9 vCPU-hours."]}}